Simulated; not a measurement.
{"material": "La(001) on B-ended Mo₂B(001) (CuAl₂ structure)", "family": "metal films on borides", "design": {"metal": "La(001)", "substrate": "Mo2B(001):B"}, "interface": "La(001) on B-ended Mo₂B(001) (CuAl₂ structure)", "metal_structure": "fcc", "model": "A clean film on a clean face, at 0 K. It is strained to a common cell with at least six of its atoms to a layer, and never to a smaller one or a multiple of that, even where the two lattices match, so it usually meets the face at many different sites. The work of adhesion is the work to part them, or twice the metal's surface energy if that is less. The contact angle follows from it by the Young–Dupré equation.", "method": "r²SCAN+rVV10 with PAW at 450 eV, in the DFT code. The learned potential PET-MAD searched for the face's reconstruction and the film's placing, and DFT relaxed the lowest that it found, with the ceramic's lower half held and the film's outer layers rigid. There is no dipole correction. Each material's crystal and surface energy, and an insulator's band edges, were calculated once beforehand, and aren't among this design's timed runs.", "check_against_measurements": {"summary": "The work of adhesion was compared with published wetting, mostly read at second hand (Samsonov 1973, Passerone 2006 and 2007, and others). Nearly all is of liquid drops, whose works were divided by 0.78, the median ratio of the liquids' measured tensions to the calculated surface energies. On 18 pairs, changes were 1.21 J/m² off, against 1.36 for predicting none. All 18 were calculated to wet fully, though 13 were measured at over 90°, perhaps on oxidised faces. Each value is then twice the metal's surface energy, whatever the substrate. With one disputed pair, Cu on TiB₂, the method is no better than predicting no change. The height is unchecked. Those pairs are all on TiB₂, ZrB₂ and HfB₂, so the other borides are unchecked, as are films of Sb, Bi and compounds.", "properties": {"work of adhesion": {"bar": "missed, with an error in a change of 1.21 J/m² where at most 0.45 was allowed, and 55% of signs right where 80% were needed", "least_change_taken_as_resolved": "1.3 J/m²"}}}, "warnings": ["This face's ending names its highest atoms, or an ionic crystal's highest cation, which needn't make up its whole outer plane."], "caution": "Some of these results are doubtful; see the notes after them.", "work_of_adhesion_J_per_m2": 1.68, "work_to_part_J_per_m2": 2.96, "work_to_part_before_sides_relax_J_per_m2": 3.35, "work_to_part_by_PET_MAD_J_per_m2": 2.46, "given_back_as_sides_relax_J_per_m2": {"film": 0.23, "ceramic": 0.16}, "contact_angle_degrees": 0, "metal_surface_energy_J_per_m2": 0.84, "ceramic_surface_energy_mean_of_both_faces_J_per_m2": 3.36, "first_layer_above_highest_ceramic_atom_angstrom": 1.95, "first_layer_to_nearest_ceramic_atom": {"La–Mo": {"least_angstrom": 2.83, "mean_angstrom": 3.14, "film_atoms": 9, "film_atoms_near_the_least": 6, "near_means_within_angstrom": 0.35}, "La–B": {"least_angstrom": 2.55, "mean_angstrom": 2.81, "film_atoms": 9, "film_atoms_near_the_least": 6, "near_means_within_angstrom": 0.35}}, "in_the_top_angstrom_of_a_cell_of_the_bare_face": "2 B and 4 Mo", "area_angstrom2": 122.3, "film_principal_strains": [-0.0032, -0.0032], "angle_as_laid_between_film_shortest_in_plane_bond_and_face_shortest_repeat_degrees": 0.0, "k_mesh": [3, 3, 1], "crystals": ["Mo₂B is indexed in I4/mcm, with a = 5.530 Å, c = 4.740 Å, as DFT relaxed it. It started from the Crystallography Open Database's entry 1511240, which PET-MAD relaxed first."], "structure_relaxed_by_PET_MAD": {"cell_angstrom": [[11.06, 0.0, 0.0], [0.0, 11.06, 0.0], [0.0, 0.0, 29.171]], "elements": ["Mo", "Mo", "Mo", "Mo", "Mo", "Mo", "Mo", "Mo", "Mo", "Mo", "Mo", "Mo", "Mo", "Mo", "Mo", "Mo", "B", "B", "B", "B", "B", "B", "B", "B", "Mo", "Mo", "Mo", "Mo", "Mo", "Mo", "Mo", "Mo", "Mo", "Mo", "Mo", "Mo", "Mo", "Mo", "Mo", "Mo", "B", "B", "B", "B", "B", "B", "B", "B", "Mo", "Mo", "Mo", "Mo", "Mo", "Mo", "Mo", "Mo", "Mo", "Mo", "Mo", "Mo", "Mo", "Mo", "Mo", "Mo", "B", "B", "B", "B", "B", "B", "B", "B", "Mo", "Mo", "Mo", "Mo", "Mo", "Mo", "Mo", "Mo", "Mo", "Mo", "Mo", "Mo", "Mo", "Mo", "Mo", "Mo", "B", "B", "B", "B", "B", "B", "B", "B", "La", "La", "La", "La", "La", "La", "La", "La", "La", "La", "La", "La", "La", "La", "La", "La", "La", "La", "La", "La", "La", "La", "La", "La", "La", "La", "La", "La", "La", "La", "La", "La", "La", "La", "La", "La"], "positions_angstrom": [[3.636, 0.998, 5.507], [3.636, 6.528, 5.507], [9.166, 0.998, 5.507], [9.166, 6.528, 5.507], [0.992, 1.898, 5.504], [0.992, 7.428, 5.504], [6.522, 1.898, 5.504], [6.522, 7.428, 5.504], [1.894, 4.54, 5.502], [1.894, 10.07, 5.502], [7.424, 4.54, 5.502], [7.424, 10.07, 5.502], [4.539, 3.633, 5.5], [4.539, 9.163, 5.5], [10.069, 3.633, 5.5], [10.069, 9.163, 5.5], [2.765, 2.768, 6.698], [2.765, 8.298, 6.698], [8.295, 2.768, 6.698], [8.295, 8.298, 6.698], [-0.0, 11.059, 6.406], [-0.0, 5.529, 6.406], [5.53, 11.059, 6.406], [5.53, 5.529, 6.406], [0.936, 3.733, 7.783], [0.936, 9.263, 7.783], [6.466, 3.733, 7.783], [6.466, 9.263, 7.783], [3.732, 4.594, 7.783], [3.732, 10.124, 7.783], [9.263, 4.594, 7.783], [9.263, 10.124, 7.783], [4.595, 1.799, 7.784], [4.595, 7.329, 7.784], [10.125, 1.799, 7.784], [10.125, 7.329, 7.784], [1.799, 0.935, 7.784], [1.799, 6.465, 7.784], [7.329, 0.935, 7.784], [7.329, 6.465, 7.784], [2.765, 2.765, 8.983], [2.765, 8.295, 8.983], [8.295, 2.765, 8.983], [8.295, 8.295, 8.983], [0.0, 0.0, 8.982], [0.0, 5.53, 8.982], [5.53, 0.0, 8.982], [5.53, 5.53, 8.982], [3.7, 0.938, 10.202], [3.705, 6.472, 10.181], [9.236, 0.947, 10.209], [9.241, 6.484, 10.216], [0.946, 1.821, 10.205], [0.936, 7.363, 10.22], [6.47, 1.83, 10.192], [6.479, 7.354, 10.204], [1.825, 4.583, 10.184], [1.813, 10.107, 10.22], [7.36, 4.588, 10.205], [7.351, 10.113, 10.212], [4.596, 3.695, 10.19], [4.58, 9.235, 10.2], [10.116, 3.71, 10.2], [10.113, 9.238, 10.225], [-0.015, -0.024, 11.439], [0.004, 5.565, 11.442], [5.516, 0.009, 11.428], [5.557, 5.5, 11.426], [2.794, 2.737, 11.436], [2.729, 8.289, 11.448], [8.284, 2.778, 11.435], [8.317, 8.309, 11.444], [0.976, 3.732, 12.474], [0.947, 9.242, 12.616], [6.466, 3.689, 12.576], [6.483, 9.263, 12.545], [3.722, 4.573, 12.483], [3.719, 10.094, 12.498], [9.26, 4.576, 12.499], [9.238, 10.118, 12.619], [4.604, 1.824, 12.575], [4.56, 7.316, 12.472], [10.09, 1.808, 12.539], [10.112, 7.345, 12.613], [1.803, 0.956, 12.525], [1.848, 6.444, 12.546], [7.349, 0.943, 12.484], [7.336, 6.489, 12.529], [2.752, 2.736, 13.369], [2.785, 8.304, 13.374], [8.313, 2.793, 13.37], [8.268, 8.273, 13.273], [0.018, 0.028, 13.279], [-0.013, 5.506, 13.37], [5.499, -0.019, 13.37], [5.553, 5.542, 13.37], [14.231, 11.296, 15.165], [16.132, 8.048, 15.155], [15.128, 15.277, 15.34], [10.841, 10.882, 15.879], [12.031, 7.304, 15.417], [11.282, 14.254, 15.146], [18.287, 12.119, 15.314], [19.493, 8.492, 15.868], [19.101, 16.166, 15.174], [16.48, 13.888, 18.19], [16.789, 10.116, 18.272], [17.324, 6.302, 18.197], [13.014, 13.051, 18.217], [13.566, 9.246, 18.351], [13.889, 5.422, 18.09], [9.196, 13.573, 18.271], [9.661, 9.657, 18.482], [10.066, 5.76, 18.348], [15.159, 11.515, 21.056], [15.159, 7.828, 21.056], [15.159, 15.202, 21.056], [11.472, 11.515, 21.056], [11.472, 7.828, 21.056], [11.472, 15.202, 21.056], [18.846, 11.515, 21.056], [18.846, 7.828, 21.056], [18.846, 15.202, 21.056], [17.002, 13.358, 23.672], [17.002, 9.672, 23.672], [17.002, 5.985, 23.672], [13.316, 13.358, 23.672], [13.316, 9.672, 23.672], [13.316, 5.985, 23.672], [9.629, 13.358, 23.672], [9.629, 9.672, 23.672], [9.629, 5.985, 23.672]]}, "structure_relaxed_by_DFT": {"cell_angstrom": [[11.06, 0.0, 0.0], [0.0, 11.06, 0.0], [0.0, 0.0, 29.171]], "elements": ["Mo", "Mo", "Mo", "Mo", "Mo", "Mo", "Mo", "Mo", "Mo", "Mo", "Mo", "Mo", "Mo", "Mo", "Mo", "Mo", "B", "B", "B", "B", "B", "B", "B", "B", "Mo", "Mo", "Mo", "Mo", "Mo", "Mo", "Mo", "Mo", "Mo", "Mo", "Mo", "Mo", "Mo", "Mo", "Mo", "Mo", "B", "B", "B", "B", "B", "B", "B", "B", "Mo", "Mo", "Mo", "Mo", "Mo", "Mo", "Mo", "Mo", "Mo", "Mo", "Mo", "Mo", "Mo", "Mo", "Mo", "Mo", "B", "B", "B", "B", "B", "B", "B", "B", "Mo", "Mo", "Mo", "Mo", "Mo", "Mo", "Mo", "Mo", "Mo", "Mo", "Mo", "Mo", "Mo", "Mo", "Mo", "Mo", "B", "B", "B", "B", "B", "B", "B", "B", "La", "La", "La", "La", "La", "La", "La", "La", "La", "La", "La", "La", "La", "La", "La", "La", "La", "La", "La", "La", "La", "La", "La", "La", "La", "La", "La", "La", "La", "La", "La", "La", "La", "La", "La", "La"], "positions_angstrom": [[3.636, 0.998, 5.507], [3.636, 6.528, 5.507], [9.166, 0.998, 5.507], [9.166, 6.528, 5.507], [0.992, 1.898, 5.504], [0.992, 7.428, 5.504], [6.522, 1.898, 5.504], [6.522, 7.428, 5.504], [1.894, 4.54, 5.502], [1.894, 10.07, 5.502], [7.424, 4.54, 5.502], [7.424, 10.07, 5.502], [4.539, 3.633, 5.5], [4.539, 9.163, 5.5], [10.069, 3.633, 5.5], [10.069, 9.163, 5.5], [2.765, 2.768, 6.698], [2.765, 8.298, 6.698], [8.295, 2.768, 6.698], [8.295, 8.298, 6.698], [-0.0, 11.059, 6.406], [-0.0, 5.529, 6.406], [5.53, 11.059, 6.406], [5.53, 5.529, 6.406], [0.936, 3.733, 7.783], [0.936, 9.263, 7.783], [6.466, 3.733, 7.783], [6.466, 9.263, 7.783], [3.732, 4.594, 7.783], [3.732, 10.124, 7.783], [9.263, 4.594, 7.783], [9.263, 10.124, 7.783], [4.595, 1.799, 7.784], [4.595, 7.329, 7.784], [10.125, 1.799, 7.784], [10.125, 7.329, 7.784], [1.799, 0.935, 7.784], [1.799, 6.465, 7.784], [7.329, 0.935, 7.784], [7.329, 6.465, 7.784], [2.765, 2.765, 8.983], [2.765, 8.295, 8.983], [8.295, 2.765, 8.983], [8.295, 8.295, 8.983], [0.0, 0.0, 8.982], [0.0, 5.53, 8.982], [5.53, 0.0, 8.982], [5.53, 5.53, 8.982], [3.71, 0.94, 10.181], [3.712, 6.473, 10.163], [9.243, 0.953, 10.188], [9.243, 6.489, 10.188], [0.956, 1.82, 10.185], [0.938, 7.361, 10.19], [6.476, 1.823, 10.175], [6.48, 7.343, 10.185], [1.828, 4.582, 10.162], [1.809, 10.108, 10.189], [7.358, 4.582, 10.18], [7.346, 10.108, 10.188], [4.598, 3.695, 10.172], [4.58, 9.237, 10.178], [10.115, 3.713, 10.178], [10.104, 9.248, 10.194], [-0.019, -0.001, 11.38], [0.009, 5.562, 11.369], [5.524, 0.009, 11.38], [5.548, 5.492, 11.37], [2.804, 2.746, 11.382], [2.733, 8.286, 11.382], [8.286, 2.773, 11.39], [8.296, 8.315, 11.388], [0.99, 3.744, 12.455], [0.963, 9.251, 12.573], [6.471, 3.685, 12.568], [6.48, 9.263, 12.553], [3.716, 4.578, 12.478], [3.728, 10.086, 12.484], [9.267, 4.565, 12.486], [9.251, 10.102, 12.607], [4.608, 1.824, 12.57], [4.55, 7.307, 12.455], [10.091, 1.817, 12.554], [10.104, 7.335, 12.57], [1.814, 0.982, 12.518], [1.842, 6.454, 12.525], [7.373, 0.926, 12.47], [7.316, 6.482, 12.515], [2.768, 2.74, 13.434], [2.767, 8.305, 13.38], [8.297, 2.789, 13.388], [8.277, 8.263, 13.262], [0.03, 0.018, 13.259], [-0.01, 5.53, 13.376], [5.508, -0.003, 13.381], [5.558, 5.526, 13.434], [14.242, 11.289, 15.176], [15.963, 7.924, 15.198], [15.327, 15.088, 15.417], [10.757, 11.17, 15.801], [11.766, 7.589, 15.344], [11.42, 14.448, 15.195], [18.202, 12.217, 15.395], [19.26, 8.622, 15.79], [19.122, 16.183, 15.172], [16.901, 13.502, 18.596], [16.922, 9.85, 18.401], [16.992, 6.094, 18.368], [13.258, 13.435, 18.388], [13.323, 9.693, 18.471], [13.303, 6.036, 18.453], [9.47, 13.477, 18.397], [9.641, 9.658, 18.589], [9.633, 6.006, 18.464], [15.128, 11.58, 20.928], [15.128, 7.893, 20.928], [15.128, 15.266, 20.928], [11.441, 11.58, 20.928], [11.441, 7.893, 20.928], [11.441, 15.266, 20.928], [18.815, 11.58, 20.928], [18.815, 7.893, 20.928], [18.815, 15.266, 20.928], [16.971, 13.423, 23.544], [16.971, 9.736, 23.544], [16.971, 6.05, 23.544], [13.285, 13.423, 23.544], [13.285, 9.736, 23.544], [13.285, 6.05, 23.544], [9.598, 13.423, 23.544], [9.598, 9.736, 23.544], [9.598, 6.05, 23.544]]}, "work_of_adhesion_is_capped": "The calculated work to part is larger than the metal's own work of cohesion, so the work of adhesion is the latter. The work to part is the interface's, and a margin of under about 0.1 J/m² doesn't settle which would break first.", "notes_on_the_results": {"warnings": ["The first layer's atoms have moved sideways against one another by 0.8 Å in rms, so that layer has turned or rearranged under the rest of the film, and the results are for that structure. In PET-MAD this placing takes 2.46 J/m² to part, against a median of 2.46 for all 16.", "The ceramic's top, from which the height is taken, is at its highest B, and 0.20 Å above the bare face's. Of the atoms in its outer 1 Å, 6 of 8 B have risen by 0.15 to 0.21 Å. The rest have kept their heights within 0.1 Å."]}, "run_times": ["search of a film's placings with PET-MAD (132 atoms): 94 s on 16 vCPUs (Intel Xeon).", "r²SCAN+rVV10 relaxation of a slab, 5 runs (36 to 132 atoms): 79 to 1,962 s each on 16 vCPUs (AMD EPYC, Intel Xeon)."]}